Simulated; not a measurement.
{"formula": "Pd2InGa2", "space_group": "P-3m1", "property": "plasma frequency and Fermi velocity", "method": {"name": "r²SCAN", "program": "The DFT code and BoltzTraP2 26.3.1", "known_error": "In our tests on 28 metals, its plasma frequencies missed the measured ones by 13% in the median and were mostly too high, most of all in the magnets Fe and FeSn, at 1.7 and 2.6 times the measured."}, "notes": ["BoltzTraP2 interpolated the bands from 238 irreducible k-points. The sums over the Fermi surface are at 300 K, without spin–orbit coupling. The plasma frequency is Drude's, unscreened. All electrons are taken to have one mean free path λ, which isn't calculated. Correlations that make electrons heavier are left out."], "values": {"plasma_frequency_eV": 5.59, "rms_fermi_velocity_1e5_m_per_s": 8.74, "resistivity_times_mean_free_path_1e-16_ohm_m2": 14.7, "lowest_plasma_frequency_eV": 5.05, "highest_plasma_frequency_eV": 5.85, "resistivity_times_mean_free_path_along_best_axis_1e-16_ohm_m2": 13.7, "resistivity_times_mean_free_path_along_worst_axis_1e-16_ohm_m2": 17.2}, "structure": {"cell": {"a": 4.48, "c": 5.113}, "sites": [["Pd", "2d", "1/3", "2/3", 0.1549], ["In", "1a", 0, 0, 0], ["Ga", "2d", "1/3", "2/3", 0.642]], "relaxed_in": "r²SCAN", "starting_structure": "a calculated one from the Alexandria database"}, "ground_state": {"method": "r²SCAN", "program": "dft", "energy_above_hull_meV_per_atom": 54, "magnetic_order": "none"}, "notes_on_the_results": {"notes": ["The plasma frequency is 5.85 eV in the ab plane and 5.05 along c, with a root mean square of 5.59. On their own k-mesh, these sums have 0.28 states per eV and atom at the Fermi level.", "The resistivity times λ is 13.7 × 10⁻¹⁶ Ω m² in the ab plane and 17.2 along c, with a harmonic mean of 14.7."]}, "run_times": {"this_property": ["r²SCAN single point with band energies, 3 runs (5 atoms, 486 k-points): from 11 s (bands at 101 k-points) to 20 s (bands at 320 k-points) on 4 vCPUs (AMD EPYC), summing to 44 s.", "BoltzTraP2, band interpolation and Boltzmann transport, 2 runs (5 atoms, 4 bands): 8 s (101 irreducible k-points) and 9 s (238 irreducible k-points) on 4 vCPUs (Intel Xeon).", "Together these used 4.1 vCPU-minutes."]}}